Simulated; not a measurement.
{"formula": "K17Fe5O16", "space_group": "Cm", "property": "effective masses", "method": {"name": "r²SCAN+U without spin–orbit coupling or phonons, as the bare bands' conductivity masses, averaged over each edge's carriers at 300 K", "program": "The DFT code and BoltzTraP2 26.3.1"}, "notes": ["A carrier's mass is the harmonic mean over directions.", "The distance to the next band is the least at one k-point, among the states within 0.1 eV of the edge.", "A density-of-states mass is that of one band with both spins which would hold as many carriers.", "The moments are held in their order, which a real crystal may have lost at 300 K. Another order, even of nearly the same energy, can halve or double a heavy mass.", "Values are capped at 50 mₑ. A heavier mass is only rough, and the interpolation's noise can make it far too light.", "These masses can depend strongly on the U, and with the same U two codes differed by a quarter in one of our tests. Real carriers in such a crystal may hop as small polarons, which are left out.", "Coordinates of k are in the reciprocal axes of the conventional cell.", "The remaining notes are on the crystal's structure and ground state.", "In our tests on oxides, the gap in r²SCAN with a U missed measured ones by 0.5 eV on average, and was about as often too wide as too narrow.", "r²SCAN+U can choose the wrong magnetic order, or give one to a crystal that really has none."], "caution": "Some of these results are doubtful; see the notes after them.", "structure": {"cell": {"a": 6.699, "b": 35.842, "c": 6.687, "beta": 119.23}, "sites": [["K", "2a", 0, 0, 0], ["K", "4b", -0.0013, 0.1683, 0.0214], ["K", "4b", 0.0394, 0.4533, 0.4156], ["K", "4b", 0.041, 0.3607, 0.4316], ["K", "4b", 0.0556, 0.2666, 0.4256], ["K", "4b", 0.4405, 0.2256, 0.873], ["K", "4b", 0.4521, 0.1376, 0.8875], ["K", "4b", 0.4548, 0.0459, 0.8734], ["K", "4b", 0.4949, 0.4158, 0.2922], ["Fe", "2a", 0.9972, 0, 0.4901], ["Fe", "4b", 0.4966, 0.4107, 0.8029], ["Fe", "4b", 0.4959, 0.3212, 0.4993], ["O", "2a", 0.2669, 0, 0.4728], ["O", "2a", 0.73, 0, 0.206], ["O", "4b", -0.0008, 0.1286, 0.6126], ["O", "4b", 0.2262, 0.3151, 0.2172], ["O", "4b", 0.2282, 0.4074, 0.8219], ["O", "4b", 0.2629, 0.0926, 0.0876], ["O", "4b", 0.2644, 0.1866, 0.4796], ["O", "4b", 0.497, 0.457, 0.6585], ["O", "4b", 0.4959, 0.2869, 0.7132]], "relaxed_in": "r²SCAN+U (U = 2.5 eV on Fe)", "starting_structure": "a calculated one from the Materials Project"}, "values": {"electron_mass_mₑ": 0.57, "electron_masses_by_direction_mₑ": {"at 10° from the normal to the bc plane": 0.54, "at 10° from c": 0.55, "along b": 0.63}, "electron_density_of_states_mass_mₑ": 0.39, "effective_density_of_conduction_states_at_300_K_per_cm3": 6.1e+18, "conduction_bottom_at": "Γ", "distance_to_the_next_conduction_band_of_its_spin_eV": 0.28, "distance_to_the_conduction_bottom_of_the_other_spin_eV": 0.04, "hole_mass_mₑ": 22, "hole_masses_by_direction_mₑ": {"at 13° from the normal to the bc plane": 14, "at 13° from c": 16, "along b": "over 50"}, "hole_density_of_states_mass_mₑ": 10, "effective_density_of_valence_states_at_300_K_per_cm3": 8.3e+20, "valence_top_at": "near k = (0.17, 0.67, 0.11)", "distance_to_the_next_valence_band_of_its_spin_eV": 0.0, "distance_to_the_valence_top_of_the_other_spin_eV": 0.36}, "ground_state": {"method": "r²SCAN+U", "program": "dft", "energy_above_hull_meV_per_atom": 0, "magnetic_order": "ferrimagnetic", "kind_of_order_is_decided_in_this_method": false}, "notes_on_the_results": {"notes": ["Holes, whose edge lies at a point near k = (0.17, 0.67, 0.11): 13.7 mₑ at 13° from the normal to the bc plane, 15.6 at 13° from c and 2000 along b, with a harmonic mean of 21.8. Their density-of-states mass, that of one band with both spins which would hold as many carriers as all their valleys do, is 10.3 mₑ. At the edge's own wavevector, the next band of its spin lies 0.03 eV lower. Among the states within 0.1 eV of the edge, that vertical distance falls to zero. The other spin's edge lies about 0.36 eV lower.", "The remaining notes are on the crystal's structure and ground state.", "The magnetic order is undecided, since the lowest states are too close to rank with confidence."], "on_the_method": {"known_error": "We have no test on magnets or on bands as narrow as its holes', whose masses depend strongly on the functional and the U, and whose real carriers often hop as small polarons."}}, "run_times": {"this_property": ["r²SCAN+U single point with band energies, 7 runs (38 atoms, 72 k-points, spin-polarised): from 77 s (bands at 12 k-points) to 9.1 min (bands at 320 k-points) on 16 vCPUs, summing to 30 min.", "BoltzTraP2, band interpolation and Boltzmann transport (38 atoms, 11 bands, 290 irreducible k-points): 9 s on 4 vCPUs (AMD EPYC).", "Together these used 8.0 vCPU-hours."]}}